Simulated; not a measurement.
{"formula": "TlMnAs3S6", "space_group": "P31c", "property": "orbital make-up of the electronic states", "method": {"name": "r²SCAN, with Löwdin's projections of the states", "program": "our DFT code", "known_error": "In our tests on 61 crystals, our DFT code and VASP agreed within 0.05 eV on a centre and 1 point on a share nine times in ten, but another choice of orbitals often changes a share by 10 to 60% of itself, and typically moves a centre by 0.1 eV, or by 0.3 for an early metal's d and 0.7 for a metal's p."}, "notes": ["Our DFT code projects the states on free atoms' orbitals, made orthogonal by Löwdin's method, and our own script averages over energy, so counts and shares are approximate.", "A shell's centre is the mean energy of the middle 80% of its filled states, over all its element's atoms, and its marks are the means around their 10% and 90% points. Its count includes its share of the bonds, so a formally empty shell has one too.", "Energies are from the valence-band top, and states are counted down to −12 eV, or −17 for Tl 6s, Tl 6p, As 4s, As 4p and S 3p. A shell may have gaps between its marks, so its centre is a mean and needn't be a level. Weight in a distant band can pull a mark far out, and the centre too.", "The shares of the highest filled and the lowest empty state are means over any states that are degenerate with them. Those within 0.3 eV can differ, since a flatter band nearby can outweigh that state.", "The rest of the states lies in shells that aren't named, such as most elements' outer s, or in no orbital, as between the atoms. Most metals' empty p shells aren't projected on, so their neighbours' counts and shares take in part of that weight.", "These states are calculated without spin–orbit coupling, which would split Tl 6p.", "The remaining notes are on the crystal's structure and ground state.", "r²SCAN can choose the wrong magnetic order, or give one to a crystal that really has none."], "caution": "The crystal's structure or ground state is in some doubt; see the notes after the results.", "structure": {"cell": {"a": 9.848, "c": 6.467}, "sites": [["Tl", "2b", "1/3", "2/3", 0], ["Mn", "2a", 0, 0, 0.2302], ["As", "6c", 0.0784, 0.3686, 0.4336], ["S", "6c", 0.0344, 0.4966, 0.7033], ["S", "6c", 0.1163, 0.2402, 0.9823]], "relaxed_in": "r²SCAN", "starting_structure": "a measured one from the Crystallography Open Database"}, "values": {"filled_shells": {"Tl 6s": {"electrons_per_atom": 2.0, "centre_eV": -4.47, "lower_mark_eV": -6.1, "upper_mark_eV": -1.5}, "Tl 6p": {"electrons_per_atom": 0.9, "centre_eV": null, "lower_mark_eV": null, "upper_mark_eV": -1.1}, "Mn 3d": {"electrons_per_atom": 5.3, "centre_eV": -2.57, "lower_mark_eV": -3.9, "upper_mark_eV": -0.6}, "As 4s": {"electrons_per_atom": 1.8, "centre_eV": -10.74, "lower_mark_eV": -15.6, "upper_mark_eV": -2.9}, "As 4p": {"electrons_per_atom": 2.7, "centre_eV": null, "lower_mark_eV": null, "upper_mark_eV": -1.8}, "S 3p": {"electrons_per_atom": 4.5, "centre_eV": -3.02, "lower_mark_eV": -6.5, "upper_mark_eV": -0.9}}, "shares_within_0.3_eV_of_the_valence_band_top_percent": {"S 3p": 62, "Mn 3d": 30, "As 4p": 2, "As 4s": 1, "Tl 6p": 1, "the rest": 3}, "shares_within_0.3_eV_of_the_conduction_band_bottom_percent": {"As 4p": 43, "S 3p": 26, "Tl 6p": 7, "Mn 3d": 7, "As 4s": 4, "the rest": 13}, "shares_of_the_highest_filled_state_percent": {"S 3p": 66, "Mn 3d": 28, "As 4p": 2, "Tl 6p": 1, "As 4s": 1, "the rest": 2}, "shares_of_the_lowest_empty_state_percent": {"As 4p": 40, "S 3p": 26, "Mn 3d": 10, "Tl 6p": 9, "As 4s": 5, "the rest": 11}}, "ground_state": {"method": "r²SCAN", "program": "our DFT code", "energy_above_hull_meV_per_atom": 4, "magnetic_order": "antiferromagnetic"}, "notes_on_the_results": {"notes": ["Part of Tl 6p lies far down, among the s bands, which pull its lower mark down to −15.0 eV, and can pull its centre too, which comes out at −4.89 eV, so neither is given as a value.", "Part of As 4p lies far down, among the s bands, which pull its lower mark down to −12.8 eV, and can pull its centre too, which comes out at −4.93 eV, so neither is given as a value.", "The remaining notes are on the crystal's structure and ground state.", "Without a U, the gap in r²SCAN of a compound with moments on an open d shell can be several times too narrow."]}, "run_times": {"this_property": ["Our DFT code, r²SCAN single point with density of states (44 atoms, 36 k-points, 216-point k-mesh for the density of states, spin-polarised): 22 min on 16 vCPUs (AMD EPYC)."]}}